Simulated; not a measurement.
{"formula": "Sr3MoN4", "space_group": "C2/c", "property": "vacancy", "of": {"defect": "Sr vacancy", "site": ["Sr", "8f", 0.1859, 0.4651, 0.7983], "charge": 0}, "method": {"name": "r²SCAN supercell, relaxed in a fixed cell", "program": "dft", "known_error": "In 25 pure metals the vacancy's energy was 0.3 eV from the measured one on average and up to 1.1 eV off, and five vacancies other than O's in compounds with a gap were 0.2 to 1.1 eV too low; no alloy or metallic compound was checked, and of magnetic compounds only two oxides, whose O vacancies were 0.3 and 0.9 eV too high."}, "notes": ["It is in a supercell of 96 atoms that repeats every 10.3 Å.", "In the compound the chemical potential of Sr is at most its element's, and wherever it is lower, the vacancy costs less by as much.", "Only the neutral defect was calculated, though in a crystal with a gap a charged one may cost less.", "An element's sites are numbered in the order in which the structure lists them.", "The remaining notes are on the crystal's structure and ground state.", "The gap in r²SCAN is typically 20 to 30% too narrow, by our tests."], "caution": "Some of these results are doubtful; see the notes after them.", "values": {"formation_energy_with_its_atom_put_in_its_element_eV": 5.58, "the_same_with_no_atom_moved_eV": 6.77, "element_as": "fcc Sr (space group Fm-3m, ferromagnetic in r²SCAN, unlike the real metal; the moments lower that metal by about 8 meV per Sr atom)", "change_of_net_moment_muB": 2.0}, "structure": {"cell": {"a": 17.855, "b": 10.307, "c": 9.899, "beta": 98}, "sites": [["Sr", "4e", 0, 0.0136, 0.25], ["Sr", "8f", 0.0219, 0.3392, 0.588], ["Sr", "8f", 0.1537, 0.2344, 0.0998], ["Sr", "8f", 0.1773, 0.1279, 0.4542], ["Sr", "8f", 0.1859, 0.4651, 0.7983], ["Mo", "4e", 0, 0.3346, 0.25], ["Mo", "8f", 0.1758, 0.1479, 0.7882], ["N", "8f", 0.0505, 0.2224, 0.3776], ["N", "8f", 0.065, 0.4335, 0.1568], ["N", "8f", 0.0978, 0.2536, 0.8359], ["N", "8f", 0.1396, 0.0023, 0.6921], ["N", "8f", 0.2348, 0.2468, 0.684], ["N", "8f", 0.2396, 0.0947, 0.9432]], "relaxed_in": "r²SCAN", "starting_structure": "a measured one from the Crystallography Open Database"}, "ground_state": {"method": "r²SCAN", "program": "dft", "energy_above_hull_meV_per_atom": 0, "magnetic_order": "none"}, "notes_on_the_results": {"notes": ["Those differ slightly, which adds to the error of any difference between the runs, and can by itself fail a check.", "Of the sites that DFT relaxed, the cheapest is Sr5.", "Relaxing moves the nearest atoms: 5 N by 0.12 to 0.38 Å outwards. The only distance that shortens by 0.4 Å or more, to under 3.6 Å, is N–Sr, from 3.31 to 2.83 Å.", "The crystal's gap in r²SCAN is 2.35 eV, and the vacancy leaves 2.0 empty states about 0.2 eV above the valence band.", "Many real oxides, nitrides and halides trap a hole on one or two anions beside a cation's vacancy, and a functional without exact exchange tends to spread it. So such a vacancy's empty levels may lie much deeper in the gap, and nothing here shows that it is a shallow acceptor.", "A learned potential (PET-OMat) gave DFT its first guesses, and found no other low minimum by pushing the atoms around this vacancy. From the undistorted crystal, DFT reached the same energy. 12 further starting structures for DFT, on three of the sites, had a new bond between two of the vacancy's anions. Those gave no clearly lower form. Also relaxed: Sr2 from its first guess, 0.25 eV higher (its largest move is N's 0.38 Å); Sr1 from its first guess, 0.51 eV higher (its largest move is N's 0.53 Å and its shortest new contact is N–Sr at 3.60 Å); Sr1 from a starting structure with bonded anions, 0.53 eV higher (its largest move is N's 1.49 Å, its shortest new contact is N–N at 1.34 Å and its highest filled level lies about 1.0 eV above the valence band); Sr1 from a starting structure with bonded anions, 0.59 eV higher; Sr2 from a starting structure with bonded anions, 0.80 eV higher; Sr5 from a starting structure with bonded anions, 0.99 eV higher; Sr4, 1.00 eV higher; Sr1 from a starting structure with bonded anions, 1.04 eV higher; Sr5 from a starting structure with bonded anions, 1.22 eV higher; Sr2 from a starting structure with bonded anions, 1.35 eV higher; Sr2 from a starting structure with bonded anions, 1.39 eV higher; Sr5 from a starting structure with bonded anions, 1.41 eV higher; and 3 more. A further site was relaxed only with that potential, which puts Sr3 higher, though it can misrank them."]}, "run_times": {"this_property": ["The learned potential PET-OMat, relaxations of a supercell with a vacancy (95 atoms, 5 defect positions): 3.6 min on 16 vCPUs (AMD EPYC).", "r²SCAN relaxation in a fixed cell, 28 runs (4 k-points): from 38 s (95 atoms, 5 steps) to 2.8 min (95 atoms, spin-polarised, 11 steps) on 16 vCPUs (AMD EPYC), summing to 35 min.", "r²SCAN single point, 54 runs: from 16 s (48 atoms, 30 k-points) to 2.8 min (95 atoms, 15 k-points, spin-polarised) on 16 vCPUs (AMD EPYC), summing to 49 min.", "r²SCAN single point (48 atoms, 2×2×2 k-mesh): 28 s on 4 vCPUs (AMD EPYC).", "r²SCAN single point, 4 runs (95 atoms, 4 k-points, spin-polarised): 3.4 to 5.3 min each on 16 vCPUs (AMD EPYC), summing to 18 min.", "Together these used 28 vCPU-hours.", "Its runs, timed or not, include those on the perfect crystal, but not any shared ones behind its element's energy."]}}